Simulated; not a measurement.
{"formula": "Sr5Al2Bi", "space_group": "I4/mcm", "property": "electric field gradients and quadrupole couplings", "method": {"name": "r²SCAN", "program": "dft", "known_error": "In our tests on 74 crystals, none a known magnet or with a U, 83 quadrupole couplings lay typically 10% from the measured ones, but small ones can be far off, and in four salts with nearly degenerate d orbitals Fe's Mössbauer splittings were mostly 1.6 to 3 times too large."}, "notes": ["The gradients are for atoms at rest. Vzz is the tensor's principal value of largest size. A coupling is the size of eQVzz/h, for the isotope's tabulated quadrupole moment Q (Stone, IAEA, INDC(NDS)-0833, 2021, and for Bi arXiv:2503.19488). A site's number counts its element's sites in the structure's order. The gradients are calculated with harder PAW data than usual, which can change the gradients at elements other than Bi by about a tenth.", "Spin–orbit coupling is left out, which can move the gradients at and beside Bi. In our tests it moved some heavy elements' by next to nothing, and Bi's in Bi₂Se₃ by over half.", "The gradients are those of the magnetic state, whose order, uneven filling of the orbitals or slight distortion can give a site a gradient or an asymmetry that the structure's symmetry forbids. Where it makes a site's atoms differ, the largest is given. An NQR line leaves out the hyperfine field of that order, which would split it."], "caution": "Some of these results are doubtful; see the notes after them.", "values": {"sites": {"Sr1": {"Vzz_1e21_V_per_m2": 7.19, "asymmetry": 0.0, "isotope": "87Sr", "quadrupole_coupling_size_MHz": 53.1, "highest_NQR_line_MHz": 8.84}, "Sr2": {"Vzz_1e21_V_per_m2": -2.38, "asymmetry": 0.27, "isotope": "87Sr", "quadrupole_coupling_size_MHz": 17.6, "highest_NQR_line_MHz": 2.91}, "Al": {"Vzz_1e21_V_per_m2": 1.65, "asymmetry": 0.81, "isotope": "27Al", "quadrupole_coupling_size_MHz": 5.86, "highest_NQR_line_MHz": 1.6}, "Bi": {"Vzz_1e21_V_per_m2": 5.02, "asymmetry": 0.0, "Vzz_axis": "along c (towards a neighbouring Sr)", "isotope": "209Bi", "quadrupole_coupling_size_MHz": 51.2, "highest_NQR_line_MHz": 8.53}}}, "structure": {"cell": {"a": 8.696, "c": 15.819}, "sites": [["Sr", "4c", 0, 0, 0], ["Sr", "16l", 0.1752, 0.6752, 0.1411], ["Al", "8h", 0.3924, 0.8924, 0], ["Bi", "4a", 0, 0, 0.25]], "relaxed_in": "r²SCAN", "starting_structure": "a calculated one from the Alexandria database"}, "ground_state": {"method": "r²SCAN", "program": "dft", "energy_above_hull_meV_per_atom": 26, "magnetic_order": "ferromagnetic", "kind_of_order_is_decided_in_this_method": false}, "notes_on_the_results": {"notes": ["By Löwdin's projections, Bi's p orbital along the axis of Vzz holds 1.30 electrons, and the two across it 1.33 each on average. These counts move charge from anions to cations, so they compare only between sites with like neighbours, and to about 0.03 electron. In our tests an imbalance of under 0.2 electron followed the gradient poorly.", "At Sr1, Sr2 and Al, a coarser mesh of k-points may change the gradient by up to a quarter, or by 0.04 × 10²¹ V/m² where it is small.", "Where the asymmetry is near 1, Vzz's sign and axis say little.", "The remaining notes are on the crystal's structure and ground state.", "The magnetic order is undecided, since the lowest states are too close to rank with confidence. DFT often gives a metal weak moments that the real one lacks, so this one's may not be real."]}, "run_times": {"this_property": ["r²SCAN single point with electric field gradients, 2 runs (16 atoms, spin-polarised, 800 eV cutoff): 88 s (144 k-points) and 3.1 min (392 k-points) on 16 vCPUs (AMD EPYC).", "r²SCAN single point (16 atoms, 144 k-points, spin-polarised): 46 s on 16 vCPUs (AMD EPYC).", "Together these used 85 vCPU-minutes."]}}